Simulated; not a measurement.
{"formula": "Nb2CrB2", "space_group": "P4/mbm", "property": "surface energy and work function", "of": {"face": "(2 0 1)", "termination": "B, with Nb at 0.18 Å beneath it as cut"}, "method": {"name": "r²SCAN on a slab", "program": "dft", "known_error": "In our r²SCAN tests on four faces of Fe and Ni, work functions were 0.25 to 1.0 eV too low, and Fe's mean surface energy matched measurement; other magnets' are untested."}, "notes": ["The slab was started in the crystal's magnetic order, and no other was tried at the face.", "The surface stress is rough: in our test on one face of a metal, it went from 0.8 to 1.9 N/m with the mesh and the thickness.", "The moments are sizes, for each element's outermost atoms, however deep those lie. Each is within a sphere whose radius is about 0.4 of its atom's shortest bond, so a change in that bond at the face changes the value by that alone.", "The cut breaks 23.0 Nb–B (2.39 to 2.41 Å), 19.2 Nb–Nb (3.04 to 3.24 Å), 15.3 Nb–Cr (2.71 Å) and 7.7 Cr–B (2.41 Å) bonds per nm², for the two new faces together.", "The slab is bare and stoichiometric. A learned potential (PET-OMat) chose its cut and starting positions, from which r²SCAN relaxed it. A reconstruction may have been missed, and no other thickness was tried.", "The remaining notes are on the crystal's structure and ground state.", "r²SCAN puts the magnetic metals Cr, Fe and Co too low in energy beside many of their compounds, so one that has been made can seem unstable, most of all where that element is among its competing phases."], "caution": "The crystal's structure or ground state is in some doubt; see the notes after the results.", "values": {"surface_energy_J_per_m2": 3.14, "work_function_eV": 4.35, "tensile_surface_stress_averaged_over_directions_N_per_m": 1.9, "outer_atoms_move_out_from_slab_middle_A": {"B": -0.11}, "moment_within_spheres_of_topmost_atoms_μB": {"Cr": 2.23}, "their_moment_within_spheres_in_the_crystal_μB": {"Cr": 0.34}}, "structure": {"cell": {"a": 5.936, "c": 3.24}, "sites": [["Nb", "4g", 0.181, 0.681, 0], ["Cr", "2b", 0, 0, 0.5], ["B", "4h", 0.39, 0.89, 0.5]], "relaxed_in": "r²SCAN", "starting_structure": "a calculated one from the Materials Project", "slab": {"atoms": 50, "thickness_A": 10.9, "surface_cell": {"a": 5.94, "b": 8.79, "gamma": 90.0}}}, "ground_state": {"method": "r²SCAN", "program": "dft", "energy_above_hull_meV_per_atom": 23, "magnetic_order": "ferromagnetic", "kind_of_order_is_decided_in_this_method": false}, "notes_on_the_results": {"notes": ["The remaining notes are on the crystal's structure and ground state.", "The magnetic order is undecided, since the lowest states are too close to rank with confidence. DFT often gives a metal weak moments that the real one lacks, so this one's may not be real."]}, "run_times": {"this_property": ["The learned potential PET-OMat, first guess at the structure, which DFT may not use (10 atoms): 10 s on 4 vCPUs (AMD EPYC).", "The learned potential PET-OMat, screening and relaxations of candidate slabs, 3 runs (at most 96 atoms): from 37 s (1 face) to 2.0 min (11 faces) on 16 vCPUs (AMD EPYC), summing to 3.6 min.", "r²SCAN relaxation in a fixed cell, 5 runs (spin-polarised, cell with vacuum): from 79 s (20 atoms, 84 k-points, 6 steps) to 2.4 min (40 atoms, 48 k-points, 7 steps) on 16 vCPUs (AMD EPYC), summing to 9.2 min.", "r²SCAN single point, 10 runs (spin-polarised): from 29 s (10 atoms, 1,870 k-points) to 2.8 min (60 atoms, 63 k-points, cell with vacuum) on 16 vCPUs (AMD EPYC), summing to 14 min.", "Together these used 7.1 vCPU-hours.", "These runs were for 5 cuts of its faces together."]}}